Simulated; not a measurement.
{"formula": "Sr2ErRuO6", "space_group": "P2_1/c", "property": "orbital make-up of the electronic states", "method": {"name": "r²SCAN, with Löwdin's projections of the states", "program": "our DFT code", "known_error": "In our tests on 61 crystals, our DFT code and VASP agreed within 0.05 eV on a centre and 1 point on a share nine times in ten, but another choice of orbitals often changes a share by 10 to 60% of itself, and typically moves a centre by 0.1 eV, or by 0.3 for an early metal's d and 0.7 for a metal's p."}, "notes": ["Our DFT code projects the states on free atoms' orbitals, made orthogonal by Löwdin's method, and our own script averages over energy, so counts and shares are approximate.", "A shell's centre is the mean energy of the middle 80% of its filled states, over all its element's atoms, and its marks are the means around their 10% and 90% points. Its count includes its share of the bonds, so a formally empty shell has one too.", "What a shell has below the lowest energy that is counted, as in the 2s bands of N, O and F, is left out, so its count can be short.", "Energies are from the valence-band top, and states are counted down to −12 eV. A shell may have gaps between its marks, so its centre is a mean and needn't be a level. Weight in a distant band can pull a mark far out, and the centre too.", "The shares of the highest filled and the lowest empty state are means over any states that are degenerate with them. Those within 0.3 eV can differ, since a flatter band nearby can outweigh that state.", "The rest of the states lies in shells that aren't named, such as most elements' outer s, or in no orbital, as between the atoms. Most metals' empty p shells aren't projected on, so their neighbours' counts and shares take in part of that weight.", "The empty d shell of Sr is projected on for the shares, and not for the counts.", "The d shells of Sr and Er are wide enough to take in part of the neighbours' states, so their weight in the filled states can be too high.", "The remaining notes are on the crystal's structure and ground state.", "Er is calculated as trivalent, with its 4f electrons held in the core, so their moment and levels are left out. Its PAW file is pslibrary's, regenerated with an added f projector that was set by agreement with VASP.", "r²SCAN can choose the wrong magnetic order, or give one to a crystal that really has none."], "caution": "The crystal's structure or ground state is in some doubt; see the notes after the results.", "structure": {"cell": {"a": 5.748, "b": 5.774, "c": 9.936, "beta": 125.05}, "sites": [["Sr", "4e", 0.2574, 0.0308, 0.7507], ["Er", "2a", 0, 0, 0], ["Ru", "2d", 0.5, 0, 0.5], ["O", "4e", 0.1966, 0.015, 0.2651], ["O", "4e", 0.268, 0.7031, 0.0357], ["O", "4e", 0.3362, 0.2306, 0.0369]], "relaxed_in": "r²SCAN", "starting_structure": "a measured one from the Crystallography Open Database"}, "values": {"filled_shells": {"Er 5d": {"electrons_per_atom": 1.3, "centre_eV": -3.11, "lower_mark_eV": -5.4, "upper_mark_eV": -1.4}, "Ru 4d": {"electrons_per_atom": 5.5, "centre_eV": -4.2, "lower_mark_eV": -5.6, "upper_mark_eV": -0.3}, "O 2p": {"electrons_per_atom": 5.0, "centre_eV": -2.55, "lower_mark_eV": -5.0, "upper_mark_eV": -1.0}}, "shares_within_0.3_eV_of_the_valence_band_top_percent": {"O 2p": 56, "Ru 4d": 38, "Sr 4d": 3, "Er 5d": 1, "the rest": 3}, "shares_within_0.3_eV_of_the_conduction_band_bottom_percent": {"Ru 4d": 66, "O 2p": 21, "Er 5d": 8, "Sr 4d": 3, "the rest": 2}, "shares_of_the_highest_filled_state_percent": {"O 2p": 56, "Ru 4d": 38, "Sr 4d": 3, "Er 5d": 1, "the rest": 2}, "shares_of_the_lowest_empty_state_percent": {"Ru 4d": 69, "O 2p": 15, "Er 5d": 12, "Sr 4d": 3, "the rest": 2}}, "ground_state": {"method": "r²SCAN", "program": "our DFT code", "energy_above_hull_meV_per_atom": 0, "magnetic_order_without_4f_moments": "antiferromagnetic"}, "notes_on_the_results": {"notes": ["The remaining notes are on the crystal's structure and ground state.", "Without a U, the gap in r²SCAN of a compound with moments on an open d shell can be several times too narrow.", "The ground state leaves out spin–orbit coupling, which is strong on Ru, and can change or remove the moments, and with them the order and any gap."]}, "run_times": {"this_property": ["Our DFT code, r²SCAN single point with density of states, 2 runs (20 atoms, 75 k-points, 700-point k-mesh for the density of states, spin-polarised): 2.2 to 2.3 min each on 16 vCPUs (AMD EPYC).", "Of these, the runs added for the analysis of the shells (methods run: r²SCAN) used 37 vCPU-minutes.", "Of these, the runs added for the analysis of the band edges (methods run: r²SCAN) used 36 vCPU-minutes.", "A calculation may also rest on runs that weren't added for it."]}}